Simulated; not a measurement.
{"formula": "LaYMg4", "space_group": "F-43m", "property": "orbital make-up of the electronic states", "method": {"name": "r²SCAN, with Löwdin's projections of the states", "program": "our DFT code", "known_error": "In our tests on 61 crystals, our DFT code and VASP agreed within 0.05 eV on a centre and 1 point on a share nine times in ten, but another choice of orbitals often changes a share by 10 to 60% of itself, and typically moves a centre by 0.1 eV, or by 0.3 for an early metal's d and 0.7 for a metal's p."}, "notes": ["Our DFT code projects the states on free atoms' orbitals, made orthogonal by Löwdin's method, and our own script averages over energy, so counts and shares are approximate.", "A shell's centre is the mean energy of the middle 80% of its filled states, over all its element's atoms, and its marks are the means around their 10% and 90% points. Its count includes its share of the bonds, so a formally empty shell has one too.", "Energies are from the Fermi level, and states are counted down to −12 eV, or −17 for La 5d and Y 4d. A shell may have gaps between its marks, so its centre is a mean and needn't be a level. Weight in a distant band can pull a mark far out, and the centre too.", "Densities of states are of both spins, and are converged to about 5%, except beside narrow peaks and in dips. Those at the Fermi level are averaged over about 0.1 eV, so beside a steep edge they take in its tail.", "The rest of the states lies in shells that aren't named, such as most elements' outer s, or in no orbital, as between the atoms. Most metals' empty p shells aren't projected on, so their neighbours' counts and shares take in part of that weight.", "The d shells of La and Y are wide enough to take in part of the neighbours' states, so their weight in the filled states and at the Fermi level can be too high.", "The f shell of La is empty in the free atom, so its count is mixed in from other states, and its weight in the filled states and at the Fermi level depends much on the projection."], "values": {"filled_shells": {"La 5d": {"electrons_per_atom": 2.9, "centre_eV": -1.3, "lower_mark_eV": -3.2, "upper_mark_eV": -0.3}, "La 4f": {"electrons_per_atom": 0.1, "centre_eV": -0.61, "lower_mark_eV": -1.9, "upper_mark_eV": -0.1}, "Y 4d": {"electrons_per_atom": 2.3, "centre_eV": -1.07, "lower_mark_eV": -3.0, "upper_mark_eV": -0.2}}, "states_at_the_fermi_level_per_eV_per_atom": 0.99, "mean_states_per_eV_per_atom_in_ranges_from_the_fermi_level": {"−1.5 to 0 eV": 0.67, "−0.3 to 0 eV": 0.63, "0 to 0.3 eV": 1.12, "0 to 1.5 eV": 0.81}, "shares_at_the_fermi_level_percent": {"Y 4d": 36, "La 5d": 28, "La 4f": 3, "the rest": 33}, "states_at_the_fermi_level_per_eV_per_atom_of_its_element": {"La 5d": 1.64, "La 4f": 0.19, "Y 4d": 2.11}}, "structure": {"cell": {"a": 8.669}, "sites": [["La", "4a", 0, 0, 0], ["Y", "4c", 0.25, 0.25, 0.25], ["Mg", "16e", 0.6246, 0.6246, 0.6246]], "relaxed_in": "r²SCAN", "starting_structure": "a calculated one from the Materials Project"}, "ground_state": {"method": "r²SCAN", "program": "our DFT code", "energy_above_hull_meV_per_atom": 15, "magnetic_order": "none"}, "notes_on_the_results": {"notes": ["Within 1.5 eV of the Fermi level the density of states, per eV and atom and averaged over about 0.1 eV, is highest (1.43) at +0.45 eV. It stays above half of that from −0.08 to +0.83 eV. Within 1.5 eV of the Fermi level it is lowest (0.19) at +1.00 eV."]}, "run_times": {"this_property": ["Our DFT code, r²SCAN single point with density of states (6 atoms, 7×7×7 k-mesh, 13×13×13 k-mesh for the density of states): 27 s on 4 vCPUs (AMD EPYC)."]}}